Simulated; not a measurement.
{"material": "amorphous SiO₂/largely crystalline HfO₂ with an oxide layer of 75% Sr and 25% Nb", "family": "dipole layers between amorphous silica and largely crystalline hafnia", "design": {"dopant": "Nb", "codopant": "Sr", "share": 75}, "added_cations_1e14_per_cm2": {"Nb": 1.81, "Sr": 5.44}, "method": "Learned potentials made this structure. NEP89 quenched the two films, and PET-MAD relaxed them, and then, with every mass set to 25 u, melted the middle of the stack at 5000 K, held it at 3200 K for 4.5 ps, cooled it to 1400 K in 9 ps and then to 100 K, and relaxed it. r²SCAN at 500 eV (PAW, Γ point, dipole correction) then relaxed it for up to 12 steps, towards 0.12 eV/Å. Atoms tagged 0 stayed where the potentials put them, and those tagged 2 moved as one body. The undoped stacks' and crystalline oxides' values were calculated beforehand in the DFT code, with the same PAW files. A threshold shift is the vacuum step of a blank, which is the same stack with a layer of HfO₂, less this stack's.", "check_against_measurements": "This method missed its check: for six elements, differences between mean shifts were 0.32 V off, where 0.25 was allowed and predicting no change gives 0.44. That supports a large change's direction, and not its size. The other quantities are unchecked. No measured shift was compared for Nb. Measured with Sr alone, in other stacks: the most negative of five caps of unknown dose (Kirsch et al., Applied Physics Letters, 2008), whose shifts were 0.25 to 0.6 V in size (Sivasubramani et al., VLSI Symposium 2007).", "limits": "There is no silicon channel, gate metal or fixed charge, and the layer was put at the interface by hand. The potentials have no explicit long-range electrostatics. PET-MAD's energies favour large dipoles more than r²SCAN's do, so it probably exaggerates differences between layers. The slab's free faces can set its gap. The melt's height is fixed by an assumed volume for each oxide, which the added thickness mostly repeats.", "note": "This is one small glass. Its step scatters from glass to glass by 0.6 to 1.2 V, depending on the layer, so only the mean of many is a prediction. A state's shares are as the DFT code divides it among the atoms, and another division would give other shares.", "zero_of_the_shifts": "The blank only adds HfO₂ to HfO₂, which should shift nothing, yet its vacuum step lies 0.26 ± 0.05 V from that of the stack with no layer, for an unknown cause. So the zero of these shifts is unsure by about that much, and those from the blank were mostly more negative than the measured ones.", "threshold_shift_of_all_cells_V": {"mean": -0.974, "standard_error": 0.083, "cells": 128, "mean_from_the_stack_with_no_layer": -0.709}, "r2SCAN": {"vacuum_step_hafnia_less_silica_eV": -1.577, "slab_gap_eV": 2.513, "highest_filled_state_shares": {"O": 0.94, "Si": 0.04, "Hf": 0.0, "Sr": 0.01, "Nb": 0.0}, "lowest_empty_state_shares": {"O": 0.35, "Si": 0.01, "Hf": 0.05, "Sr": 0.01, "Nb": 0.6}, "threshold_shift_V": 0.661, "largest_force_left_eV_per_angstrom": 0.869, "dopants": {"Nb": {"effective_coordination_number": 5.0, "oxygen_bond_angstrom": 1.939, "share_of_its_oxygens_on_Si": 0.3, "share_of_its_oxygens_on_Hf": 0.6}, "Sr": {"effective_coordination_number": 4.85, "oxygen_bond_angstrom": 2.496, "share_of_its_oxygens_on_Si": 0.74, "share_of_its_oxygens_on_Hf": 0.3}}, "Si_O_Si_bridges": 41, "oxygens_on_one_Si": 14, "O_O_bonds": 0}, "structure_from_the_learned_potentials": {"cell_angstrom": [10.5, 10.5, 30.0], "elements": "O O O O O O O O O O Si O O Si O Si O Si Si Si O O Si O Si Si O O O O O O O O O Si Si Si Si O O O O Si Si Si Si O O O O O O Si O Si Si Si O Si Si O O O Si O O O O O O O O O Hf O O Hf O O O O Hf Hf O Hf Hf O O O O O O O Hf Hf Hf O O O Hf O O O O Hf O O O O O Hf Hf O O O O Hf O O O Hf Hf O O Hf Hf O O O Hf O Hf O O Hf Hf O Hf O Hf O O O Sr Nb Sr O O O O O O Sr O O Nb Sr Sr O Sr O O", "tags": "1111110101100110011011001100011111101000000011001010110101000101010000002122121222221111211211111221122111122212122222112121221122222111112122111111111111111111111", "positions_angstrom": [[9.789, 3.588, 10.526], [9.995, 8.023, 12.963], [9.672, 10.15, 11.242], [1.623, 0.118, 10.098], [9.503, 6.014, 11.495], [2.308, 3.987, 14.175], [4.453, 9.65, 7.134], [0.887, 2.292, 15.466], [8.537, 1.467, 6.685], [5.089, 6.741, 11.339], [9.635, 6.436, 13.062], [7.376, 3.233, 5.372], [0.946, 4.693, 7.374], [2.426, 2.552, 14.943], [5.709, 0.047, 10.964], [6.876, 3.673, 9.296], [5.668, 2.308, 6.897], [6.368, 10.196, 12.463], [0.866, 3.119, 10.772], [7.638, 4.477, 6.413], [7.522, 4.685, 10.374], [6.969, 2.117, 9.838], [7.037, 1.801, 6.157], [3.736, 7.984, 9.193], [9.852, 2.291, 16.14], [0.107, 10.305, 9.868], [4.227, 7.091, 6.786], [0.634, 2.072, 6.966], [2.06, 8.692, 7.267], [8.402, 6.03, 13.925], [1.496, 4.401, 11.562], [0.49, 5.706, 13.71], [9.466, 10.356, 13.862], [8.779, 2.478, 14.985], [4.761, 4.152, 12.183], [10.15, 5.696, 7.398], [4.032, 5.419, 11.62], [1.544, 3.213, 7.703], [5.978, 0.838, 9.544], [6.539, 0.26, 5.78], [0.088, 8.867, 9.1], [5.784, 6.479, 8.763], [7.687, 3.846, 7.911], [4.573, 2.698, 8.023], [4.123, 8.633, 14.241], [4.561, 6.734, 9.779], [0.469, 8.68, 7.518], [9.09, 5.178, 6.272], [3.507, 5.512, 10.053], [5.279, 3.87, 8.938], [5.17, 9.52, 13.346], [10.352, 9.984, 6.742], [0.871, 1.963, 11.852], [9.192, 9.38, 12.606], [9.738, 0.863, 8.872], [1.783, 5.013, 13.019], [5.798, 6.813, 7.155], [9.123, 5.06, 10.287], [4.536, 1.378, 8.979], [9.944, 0.983, 7.272], [3.575, 8.362, 7.604], [2.952, 6.052, 12.688], [6.461, 5.6, 6.326], [9.742, 0.823, 16.887], [6.073, 9.755, 6.997], [2.9, 1.244, 14.24], [9.519, 5.755, 8.891], [6.605, 8.215, 6.845], [3.15, 3.108, 7.362], [6.627, 10.364, 8.413], [1.504, 2.949, 9.291], [10.481, 7.232, 7.0], [4.609, 1.453, 22.81], [4.746, 7.091, 14.441], [1.106, 8.174, 24.2], [1.104, 9.428, 22.617], [7.582, 10.289, 18.707], [6.355, 5.59, 23.1], [8.234, 7.73, 18.962], [1.109, 6.703, 22.812], [6.355, 4.215, 24.57], [8.102, 9.43, 22.617], [9.856, 5.592, 23.1], [4.608, 2.923, 24.202], [8.181, 5.242, 19.096], [1.179, 3.929, 20.488], [10.044, 1.534, 18.918], [9.977, 2.844, 20.589], [8.106, 6.706, 22.81], [9.837, 8.08, 20.873], [3.032, 6.306, 17.16], [1.109, 4.177, 22.62], [6.272, 5.342, 20.934], [6.352, 0.084, 20.956], [2.662, 6.709, 19.214], [1.008, 9.263, 20.462], [2.858, 1.292, 19.465], [2.858, 1.775, 24.628], [2.856, 4.216, 24.578], [1.228, 0.095, 18.925], [8.134, 3.797, 20.486], [9.851, 1.777, 24.627], [2.858, 7.027, 24.628], [5.161, 4.868, 18.629], [4.218, 8.861, 15.916], [6.518, 6.579, 19.2], [2.671, 8.94, 13.706], [6.356, 9.467, 24.575], [8.107, 1.458, 22.801], [4.606, 6.705, 22.808], [2.804, 0.067, 21.026], [9.854, 0.34, 23.101], [4.668, 3.943, 20.516], [6.355, 7.024, 24.627], [9.856, 7.026, 24.626], [4.612, 9.43, 22.615], [4.603, 4.178, 22.619], [2.856, 0.341, 23.1], [2.779, 8.123, 20.67], [2.912, 2.798, 20.881], [1.105, 1.453, 22.817], [4.604, 9.098, 20.482], [4.608, 8.174, 24.2], [9.777, 0.124, 20.665], [2.856, 9.468, 24.569], [8.106, 2.924, 24.196], [6.325, 1.241, 19.225], [4.422, 2.547, 18.877], [8.106, 4.182, 22.614], [6.361, 1.774, 24.624], [8.105, 8.175, 24.201], [9.854, 4.218, 24.571], [6.358, 0.338, 23.099], [2.962, 5.36, 20.754], [9.92, 5.309, 21.031], [9.822, 6.601, 19.508], [8.071, 9.264, 20.385], [1.359, 2.584, 18.902], [1.106, 2.926, 24.204], [6.295, 2.768, 20.687], [2.857, 5.588, 23.104], [9.851, 9.468, 24.572], [6.331, 7.054, 17.136], [0.954, 7.814, 18.911], [7.481, 0.501, 15.563], [4.916, 3.556, 17.14], [6.256, 5.301, 13.67], [9.915, 3.31, 17.371], [6.148, 2.222, 16.99], [4.545, 7.541, 18.934], [6.366, 8.052, 20.636], [6.866, 1.007, 13.2], [8.102, 2.269, 19.1], [1.1, 10.116, 15.07], [3.225, 3.005, 16.338], [7.584, 9.102, 12.374], [4.67, 7.015, 16.432], [2.988, 0.455, 11.878], [1.12, 4.794, 16.564], [1.013, 5.319, 18.956], [9.022, 2.009, 12.588], [5.218, 4.962, 15.936], [4.517, 0.015, 19.04]]}, "structure_after_r2SCAN": {"cell_angstrom": [10.5, 10.5, 30.0], "elements": "O O O O O O O O O O Si O O Si O Si O Si Si Si O O Si O Si Si O O O O O O O O O Si Si Si Si O O O O Si Si Si Si O O O O O O Si O Si Si Si O Si Si O O O Si O O O O O O O O O Hf O O Hf O O O O Hf Hf O Hf Hf O O O O O O O Hf Hf Hf O O O Hf O O O O Hf O O O O O Hf Hf O O O O Hf O O O Hf Hf O O Hf Hf O O O Hf O Hf O O Hf Hf O Hf O Hf O O O Sr Nb Sr O O O O O O Sr O O Nb Sr Sr O Sr O O", "tags": "1111110101100110011011001100011111101000000011001010110101000101010000002122121222221111211211111221122111122212122222112121221122222111112122111111111111111111111", "positions_angstrom": [[9.782, 3.716, 10.461], [9.917, 8.213, 12.697], [9.309, 10.24, 11.146], [1.395, 0.123, 10.397], [9.244, 5.943, 11.724], [2.579, 4.023, 13.473], [4.453, 9.65, 7.134], [0.51, 3.302, 14.988], [8.537, 1.467, 6.685], [5.331, 7.41, 11.356], [9.868, 6.64, 13.075], [7.376, 3.233, 5.372], [0.946, 4.693, 7.374], [2.125, 3.041, 14.705], [5.72, 0.015, 10.911], [6.876, 3.673, 9.296], [5.668, 2.308, 6.897], [6.238, 10.375, 12.461], [0.882, 3.395, 10.714], [7.638, 4.477, 6.413], [7.476, 4.722, 10.347], [6.971, 2.122, 9.851], [7.037, 1.801, 6.157], [3.736, 7.984, 9.193], [9.541, 2.994, 15.711], [-0.043, 10.286, 9.915], [4.227, 7.091, 6.786], [0.634, 2.072, 6.966], [2.06, 8.692, 7.267], [9.136, 6.414, 14.491], [1.517, 4.826, 11.173], [0.833, 6.031, 13.426], [9.41, 10.562, 13.81], [8.422, 2.999, 14.595], [5.664, 5.116, 12.844], [10.15, 5.696, 7.398], [4.666, 5.977, 12.006], [1.544, 3.213, 7.703], [5.978, 0.838, 9.544], [6.539, 0.26, 5.78], [0.088, 8.867, 9.1], [5.784, 6.479, 8.763], [7.687, 3.846, 7.911], [4.573, 2.698, 8.023], [3.766, 9.226, 14.143], [4.729, 6.918, 9.883], [0.469, 8.68, 7.518], [9.09, 5.178, 6.272], [4.103, 5.532, 10.483], [5.279, 3.87, 8.938], [4.872, 10.106, 13.321], [10.352, 9.984, 6.742], [0.897, 2.372, 11.904], [9.039, 9.566, 12.611], [9.738, 0.863, 8.872], [2.037, 5.294, 12.623], [5.798, 6.813, 7.155], [9.046, 5.154, 10.316], [4.536, 1.378, 8.979], [9.944, 0.983, 7.272], [3.575, 8.362, 7.604], [3.204, 6.367, 12.658], [6.461, 5.6, 6.326], [9.558, 1.547, 16.514], [6.073, 9.755, 6.997], [2.473, 1.519, 14.488], [9.519, 5.755, 8.891], [6.605, 8.215, 6.845], [3.15, 3.108, 7.362], [6.627, 10.364, 8.413], [1.504, 2.949, 9.291], [10.481, 7.232, 7.0], [4.218, 2.338, 22.358], [4.518, 7.777, 14.342], [0.716, 9.06, 23.748], [0.713, 10.314, 22.165], [7.208, 11.15, 18.243], [5.964, 6.475, 22.648], [7.853, 8.596, 18.529], [0.718, 7.588, 22.36], [5.964, 5.1, 24.118], [7.712, 10.316, 22.165], [9.465, 6.477, 22.648], [4.217, 3.808, 23.75], [7.814, 6.082, 18.654], [0.782, 4.786, 20.052], [9.672, 2.385, 18.503], [9.59, 3.706, 20.184], [7.715, 7.591, 22.358], [9.47, 8.943, 20.425], [2.54, 6.933, 16.778], [0.718, 5.062, 22.168], [5.896, 6.208, 20.497], [5.974, 0.937, 20.512], [2.218, 7.509, 18.734], [0.639, 10.114, 20.003], [2.478, 2.158, 19.032], [2.467, 2.66, 24.175], [2.465, 5.101, 24.126], [0.887, 0.924, 18.469], [7.754, 4.651, 20.065], [9.46, 2.662, 24.175], [2.467, 7.912, 24.176], [4.757, 5.708, 18.2], [3.702, 9.472, 15.799], [6.167, 7.399, 18.768], [2.324, 9.389, 13.537], [5.965, 10.352, 24.123], [7.716, 2.343, 22.349], [4.215, 7.59, 22.356], [2.418, 0.924, 20.583], [9.463, 1.226, 22.649], [4.28, 4.81, 20.086], [5.964, 7.909, 24.175], [9.465, 7.911, 24.174], [4.221, 10.315, 22.163], [4.212, 5.063, 22.167], [2.465, 1.226, 22.648], [2.406, 8.977, 20.152], [2.521, 3.659, 20.458], [0.714, 2.338, 22.365], [4.212, 9.963, 20.032], [4.217, 9.06, 23.748], [9.401, 0.979, 20.218], [2.466, 10.353, 24.117], [7.715, 3.81, 23.744], [5.947, 2.122, 18.798], [4.065, 3.385, 18.52], [7.715, 5.068, 22.162], [5.97, 2.659, 24.172], [7.714, 9.06, 23.749], [9.464, 5.103, 24.119], [5.968, 1.223, 22.647], [2.548, 6.223, 20.307], [9.517, 6.179, 20.594], [9.431, 7.463, 19.072], [7.682, 10.132, 19.93], [0.96, 3.43, 18.504], [0.715, 3.811, 23.752], [5.913, 3.639, 20.277], [2.466, 6.473, 22.652], [9.46, 10.353, 24.12], [6.104, 7.673, 16.696], [0.55, 8.679, 18.405], [7.202, 1.108, 15.438], [4.527, 4.275, 16.744], [6.758, 6.582, 14.239], [9.469, 4.03, 16.94], [5.775, 2.93, 16.66], [4.152, 8.306, 18.366], [5.95, 8.92, 20.143], [6.824, 1.225, 13.019], [7.73, 3.112, 18.716], [0.894, 10.463, 15.283], [2.831, 3.694, 16.061], [7.392, 9.188, 12.688], [4.284, 7.647, 16.296], [2.785, 0.831, 11.986], [0.402, 5.724, 15.974], [0.559, 6.161, 18.519], [8.881, 2.234, 12.354], [4.831, 5.69, 15.636], [4.134, 0.855, 18.601]]}, "run_times": ["melt and quench of 2 cells with the learned potential PET-MAD, 64 runs (163 atoms): 3,030 to 8,620 s each on 4 vCPUs (AMD EPYC, Intel Xeon).", "r²SCAN relaxation, 128 runs (163 atoms): 146 to 1,236 s each on 16 vCPUs (AMD EPYC, Intel Xeon).", "HSE06 single point, 4 runs (163 atoms): 432 to 804 s each on 16 vCPUs (AMD EPYC)."]}